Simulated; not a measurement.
{"formula": "TiVF6", "space_group": "R-3", "property": "relaxed structure and formation energy", "method": {"name": "r²SCAN+U (U = 1.4 eV on Ti and 1 eV on V)", "program": "dft", "known_error": "On oxides and halides with a U in our tests, it missed measured formation enthalpies by 0.03 eV per atom and volumes by 1% on average. Its competing phases and elements may have used one too. Put on one zero, their energies agreed within 0.13 meV per atom in nine of ten, but about one magnetic run in fifty ended in another state."}, "notes": ["The hull is built from a list of measured and predicted phases of these elements, in the same method. Most of those were relaxed by a learned potential and then loosely by DFT, which in a few left the potential's cell as it was.", "The energies of the metals with a U, and of O₂, F₂ and Cl₂, each have a shift that is fitted to measured formation enthalpies.", "In our tests on fluorides of Cr and Co, the method favoured the metal's higher valence by about 0.2 eV per metal atom, which bears on the energy above the hull.", "The formation energy is relative to Ti's fitted energy, V's fitted energy and F₂'s fitted energy.", "In our tests on five chlorides and bromides, the gap in r²SCAN with a U was up to 1.5 eV too narrow. We have tested no fluoride, whose gap may be several eV too narrow.", "r²SCAN+U can choose the wrong magnetic order, or give one to a crystal that really has none."], "structure": {"cell": {"a": 5.308, "c": 13.62}, "sites": [["Ti", "3a", 0, 0, 0], ["V", "3b", 0, 0, 0.5], ["F", "18f", 0.0127, 0.421, 0.7468]], "relaxed_in": "r²SCAN+U (U = 1.4 eV on Ti and 1 eV on V)", "before_relaxation": {"source": "a calculated one from the Alexandria database", "space_group": "R-3", "cell": {"a": 5.409, "c": 13.897}, "sites": [["Ti", "3a", 0, 0, 0], ["V", "3b", 0, 0, 0.5], ["F", "18f", 0.015, 0.431, 0.7458]]}}, "values": {"formation_energy_eV_per_atom": -3.446, "energy_above_hull_meV_per_atom": 0, "band_gap_eV": 0.75, "gap_is_direct": true, "least_direct_gap_eV": 0.75, "density_g_per_cm3": 3.19, "volume_Å3_per_atom": 13.85, "magnetic_order": "ferromagnetic", "kind_of_order_is_decided_in_this_method": true, "net_moment_μB_per_formula_unit": 3.0, "dimensions_of_bonding": 3, "is_polar": false, "nearest_neighbours_Å": {"Ti–F": 1.89, "V–F": 2.03}, "neighbours": {"Ti": "6 F at 1.89 Å [TiF₆ octahedron]", "V": "6 F at 2.03 Å [VF₆ octahedron]", "F": "1 Ti at 1.89 Å and 1 V at 2.03 Å (Ti–F–V 153°)"}, "shortest_distances_of_other_pairs_Å": {"Ti–V": 3.81}, "lowest_mixture_of_other_formulas": [{"formula": "TiF3", "space_group": "C2/c", "share_of_atoms": 0.5, "formation_energy_eV_per_atom": -3.682, "structure_is_from": "the Materials Project"}, {"formula": "VF3", "space_group": "R-3c", "share_of_atoms": 0.5, "formation_energy_eV_per_atom": -3.192}], "energy_above_that_mixture_meV_per_atom": -9}, "notes_on_the_results": {"notes": ["DFT reaches this structure both by itself and after a learned potential has taken the relaxation's first steps. No distortion of lower symmetry was looked for, except any that an order of spins or orbitals brings, so the crystal may be unstable against one.", "Through its 6 F, Ti shares corners with 6 V. Through its 6 F, V shares corners with 6 Ti.", "Another structure of this formula, one built by analogy with a form of HfVF₆, in space group Fm-3m, lies 3 meV per atom above the crystal, which counts as a tie, and its volume is about 8% larger.", "Occupations of the d shells' natural orbitals, out of 1 for each spin, with U = 1.4 eV on Ti and 1 eV on V: Ti, majority 0.25 × 2, 0.24, 0.20 × 2 and minority 0.23 × 2, 0.13 × 3; V, majority 0.94 × 2, 0.91, 0.12 × 2 and minority 0.11 × 2, 0.04 × 3.", "The band gap is direct, at the zone-boundary point k = (0, 0, 1.5). Both edges of the gap belong to the majority spin. The valence bands are as high at the zone-boundary point k = (0.5, 0, 0.5), to within 0.01 eV. Here k is in the reciprocal axes of the conventional cell."]}, "run_times": {"relaxation_and_ground_state": ["The learned potential PET-OMat, first guess at the structure, which DFT may not use (8 atoms): 13 s on 4 vCPUs (AMD EPYC).", "r²SCAN+U single point, 7 runs (spin-polarised): from 9 s (8 atoms, 4×4×4 k-mesh) to 14 s (8 atoms, 7×7×7 k-mesh) on 4 vCPUs (AMD EPYC), summing to 76 s.", "r²SCAN+U single point, 8 runs (spin-polarised): from 8 s (8 atoms, 8×8×8 k-mesh) to 62 s (32 atoms, 128 k-points) on 16 vCPUs (AMD EPYC), summing to 2.6 min.", "r²SCAN+U relaxation, 4 runs (spin-polarised): from 13 s (8 atoms, 196 k-points, 7 steps) to 48 s (32 atoms, 60 k-points, 4 steps) on 16 vCPUs (AMD EPYC), summing to 1.8 min.", "r²SCAN+U relaxation (8 atoms, 98 k-points, spin-polarised, 5 steps): 12 s on 4 vCPUs (AMD EPYC).", "r²SCAN+U single point (8 atoms, 196 k-points, light settings): 10 s on 4 vCPUs (AMD EPYC).", "r²SCAN+U single point with band energies, 2 runs (8 atoms, 8×8×8 k-mesh, spin-polarised): 8 s (bands at 26 k-points) and 12 s (bands at 172 k-points) on 16 vCPUs (AMD EPYC).", "Together these used 82 vCPU-minutes."]}}